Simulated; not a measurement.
{"formula": "Mg2MnNbO6", "space_group": "P1", "property": "phonon spectrum", "method": {"name": "harmonic phonons by finite displacements in r²SCAN+U", "program": "The DFT code for the forces and phonopy 4.13 for the dynamical matrices, with our own scripts for the force constants, their interpolation and the sums", "known_error": "In our tests of r²SCAN on magnetic insulators, mostly with a U, the highest optical frequency at Γ, without any longitudinal shift, was typically 1% from the measured one and at worst 35% (17 crystals), and the entropy, which lacks the spins' part, up to 22% too low (4). Those tests had phonopy's usual interpolation, and not this one, which hasn't been tested against measurement. It's least sure for the softest sound waves, which it can make too stiff or too soft, and so for the displacements, above all in layers, chains or molecules."}, "notes": ["The force constants are from frozen waves at 8 distinct wavevectors, on a superlattice that is at least 10 Å across.", "The LO–TO splitting is from Born charges and ε∞ found by perturbation theory with PBEsol+U, on the crystal as relaxed in PBEsol+U, with a U of 3.9 eV on Mn, so the longitudinal modes and the highest frequency are less sure than the rest.", "The optical frequencies at Γ are without the shift of the longitudinal modes.", "The sums over the modes are given whether or not the crystal survives to each temperature, and leave out anharmonicity, thermal expansion and the spins' part.", "An instability between the calculated wavevectors could be missed, as could a weak one to a uniform strain.", "The Debye temperature is that of a Debye spectrum with the same mean frequency, and can lie far from the usual one, which rests on the sound waves.", "Wavevectors q are in the reciprocal axes of the conventional cell.", "The remaining notes are on the crystal's structure and ground state.", "In our tests on oxides, the gap in r²SCAN with a U missed measured ones by 0.5 eV on average, and was about as often too wide as too narrow.", "r²SCAN+U can choose the wrong magnetic order, or give one to a crystal that really has none."], "values": {"has_imaginary_modes": false, "highest_frequency_cm-1": 788, "optical_frequencies_at_gamma_cm-1": [174, 209, 224, 242, 253, 259, 279, 292, 307, 319, 336, 360, 373, 383, 402, 417, 432, 446, 460, 487, 514, 529, 550, 568, 600, 623, 766], "highest_longitudinal_frequency_at_gamma_cm-1": 781, "frequencies_at_zone_boundary_cm-1": {"q = (0, 1/2, 0)": [117, 132, 178, 180, 201, 214, 225, 248, 260, 281, 295, 301, 305, 340, 354, 364, 384, 414, 424, 434, 454, 472, 506, 509, 548, 570, 591, 623, 718, 770], "q = (1/2, 1/2, 1/2)": [117, 147, 157, 165, 196, 220, 230, 249, 254, 279, 298, 299, 315, 320, 359, 365, 396, 408, 428, 447, 466, 474, 496, 512, 557, 561, 573, 640, 728, 766], "q = (1/2, 0, 1/2)": [118, 151, 166, 175, 181, 228, 230, 252, 259, 273, 289, 300, 312, 326, 364, 365, 388, 399, 434, 455, 463, 487, 498, 517, 539, 551, 588, 648, 719, 762], "q = (0, 1/2, 1/2)": [121, 145, 154, 167, 189, 220, 245, 249, 256, 274, 301, 319, 331, 342, 357, 361, 384, 398, 413, 431, 446, 474, 488, 514, 535, 575, 597, 634, 748, 778], "q = (1/2, 1/2, 0)": [125, 134, 158, 166, 192, 207, 221, 250, 266, 290, 299, 320, 331, 339, 346, 360, 377, 395, 405, 418, 441, 476, 487, 516, 543, 578, 594, 638, 746, 785], "q = (0, 0, 1/2)": [125, 142, 151, 168, 182, 215, 249, 257, 275, 287, 307, 320, 325, 343, 377, 383, 391, 394, 406, 420, 447, 468, 484, 535, 546, 567, 599, 627, 725, 788], "q = (1/2, 0, 0)": [133, 144, 157, 164, 179, 206, 244, 259, 268, 282, 294, 319, 325, 344, 353, 377, 388, 396, 412, 448, 456, 459, 485, 507, 535, 548, 614, 649, 723, 780]}, "dispersion_cm-1": {"(ζ, 0, 0)": {"ζ = 0": [0, 0, 0, 176, 209, 233, 252, 253, 275, 289, 303, 313, 319, 347, 371, 375, 385, 410, 418, 436, 446, 474, 514, 520, 545, 560, 579, 623, 728, 774], "ζ = 1/4*": [79, 82, 139, 171, 196, 221, 240, 257, 267, 291, 294, 322, 330, 344, 360, 371, 389, 402, 417, 440, 449, 467, 497, 515, 545, 551, 597, 636, 725, 779], "ζ = 1/2": [133, 144, 157, 164, 179, 206, 244, 259, 268, 282, 294, 319, 325, 344, 353, 377, 388, 396, 412, 448, 456, 459, 485, 507, 535, 548, 614, 649, 723, 780]}, "(0, ζ, 0)": {"ζ = 0": [0, 0, 0, 174, 216, 226, 245, 253, 277, 283, 301, 318, 319, 342, 366, 383, 388, 412, 418, 444, 452, 466, 510, 514, 549, 567, 583, 600, 729, 776], "ζ = 1/4*": [85, 90, 135, 180, 201, 207, 238, 261, 277, 280, 292, 311, 320, 341, 357, 378, 391, 406, 420, 439, 452, 472, 502, 513, 553, 566, 589, 605, 728, 775], "ζ = 1/2": [117, 132, 178, 180, 201, 214, 225, 248, 260, 281, 295, 301, 305, 340, 354, 364, 384, 414, 424, 434, 454, 472, 506, 509, 548, 570, 591, 623, 718, 770]}, "(0, 0, ζ)": {"ζ = 0": [0, 0, 0, 178, 223, 227, 244, 257, 270, 281, 297, 317, 335, 350, 360, 376, 390, 403, 417, 442, 449, 477, 487, 523, 541, 562, 598, 621, 719, 780], "ζ = 1/4*": [72, 79, 134, 178, 198, 213, 249, 256, 273, 283, 301, 324, 331, 347, 370, 376, 386, 403, 415, 430, 452, 468, 482, 530, 543, 566, 598, 623, 722, 784], "ζ = 1/2": [125, 142, 151, 168, 182, 215, 249, 257, 275, 287, 307, 320, 325, 343, 377, 383, 391, 394, 406, 420, 447, 468, 484, 535, 546, 567, 599, 627, 725, 788]}}, "density_of_states": {"bin_width_cm-1": 40, "percent_of_modes": [0, 1, 2, 5, 8, 6, 9, 9, 9, 8, 8, 8, 6, 5, 5, 3, 1, 0, 3, 3]}, "mean_frequency_cm-1": 381, "mean_frequency_by_element_cm-1": {"Mg": 321, "Mn": 274, "Nb": 249, "O": 440}, "debye_temperature_of_the_mean_frequency_K": 730, "widest_gap_cm-1": 54, "branch_groups": [{"branches": 28, "range_cm-1": [0, 654], "kinetic_energy_percent": {"O": 58, "Mg": 21, "Mn": 11, "Nb": 10}}, {"branches": 2, "range_cm-1": [708, 788], "kinetic_energy_percent": {"O": 91}}], "zero_point_energy_meV_per_atom": 70.8, "vibrational_free_energy_meV_per_atom": {"50 K": 71, "100 K": 70, "200 K": 64, "298 K": 50, "600 K": -25, "1000 K": -181}, "vibrational_entropy_J_per_K_mol_atoms": {"50 K": 0.5, "100 K": 2.7, "200 K": 9.6, "298 K": 16.2, "600 K": 31.0, "1000 K": 43.2}, "isochoric_heat_capacity_J_per_K_mol_atoms": {"50 K": 1.4, "100 K": 5.9, "200 K": 14.2, "298 K": 18.7, "600 K": 23.0, "1000 K": 24.2}, "isochoric_specific_heat_at_298_K_J_per_g_K": 0.638, "mean_on_site_force_constant_N_per_m": {"Mg": 166, "Mn": 298, "Nb": 480, "O": 209}, "rms_displacement_along_one_axis_at_298_K_Å": {"Mg": 0.074, "Mn": 0.061, "Nb": 0.057, "O": 0.073}, "rms_displacement_along_one_axis_at_0_K_Å": {"Mg": 0.05, "Mn": 0.037, "Nb": 0.032, "O": 0.054}, "rms_displacement_by_axis_at_298_K_Å": {"Mg": {"a": 0.071, "b": 0.071, "c": 0.072}, "Mn": {"a": 0.057, "b": 0.059, "c": 0.056}, "Nb": {"a": 0.058, "b": 0.056, "c": 0.057}, "O": {"a": 0.071, "b": 0.07, "c": 0.072}}}, "structure": {"cell": {"a": 5.053, "b": 5.159, "c": 5.419, "alpha": 62.55, "beta": 89.64, "gamma": 61.61}, "sites": [["Mg", "1a", 0, 0, 0], ["Mg", "1a", 0.5013, 0.0086, 0.4863], ["Mn", "1a", 0.7852, 0.4325, 0.3635], ["Nb", "1a", 0.2866, 0.4274, 0.8632], ["O", "1a", 0.0676, 0.5264, 0.1635], ["O", "1a", 0.2127, 0.8783, 0.6967], ["O", "1a", 0.3905, 0.9503, 0.156], ["O", "1a", 0.5785, 0.2543, 0.6592], ["O", "1a", 0.6883, 0.2482, 0.1701], ["O", "1a", 0.9133, 0.5272, 0.6502]], "relaxed_in": "r²SCAN+U (U = 1.7 eV on Mn)", "starting_structure": "a calculated one from the Alexandria database"}, "ground_state": {"method": "r²SCAN+U", "program": "dft", "energy_above_hull_meV_per_atom": 48, "magnetic_order": "antiferromagnetic"}, "notes_on_the_results": {"notes": ["For the interpolation, each force constant, apart from the dipoles' part, which is summed by Ewald's method, is shared among its pair's periodic images, with weights that fall as the seventh power of their distance, and the shares are then adjusted to meet Born and Huang's conditions of rotational invariance and zero stress. That leaves the modes at the superlattice's own wavevectors as they were calculated.", "The zone's boundary is listed only where a wave doubles the cell. The softest mode there has 57% of its kinetic energy on Nb, 17% on O, 15% on Mn and 11% on Mg. Nb moves furthest.", "The forces are those of its calculated antiferromagnetic order at 0 K.", "The dispersion's lines are in the reciprocal axes of the conventional cell, and run from Γ up to the wave that doubles the primitive cell. A point with * is interpolated, which is least sure for the lowest branches, and can make a real mode imaginary, or an imaginary one real. At ζ = 0 the longitudinal modes have their shift for that direction."]}, "run_times": {"this_property": ["r²SCAN+U single point, 280 runs (spin-polarised): from 18 s (20 atoms, 108 k-points) to 86 s (40 atoms, 54 k-points) on 16 vCPUs (AMD EPYC), summing to 3.7 h.", "PBEsol+U single point, 4 runs (20 atoms, spin-polarised): from 12 s (24 k-points, light settings) to 25 s (48 k-points) on 4 vCPUs (AMD EPYC), summing to 76 s.", "PBEsol+U single point (20 atoms, 192 k-points, spin-polarised): 25 s on 16 vCPUs (AMD EPYC).", "PBEsol+U search for the lowest filling of the orbitals, 2 runs (20 atoms, 18 k-points, spin-polarised, light settings): 13 to 24 s each on 4 vCPUs (AMD EPYC).", "PBEsol+U relaxation (20 atoms, 48 k-points, spin-polarised, 7 steps): 31 s on 16 vCPUs (AMD EPYC).", "PBEsol+U single point with band energies, 2 runs (20 atoms, 192 k-points, spin-polarised): 32 s (bands at 7 k-points) and 43 s (bands at 132 k-points) on 16 vCPUs (AMD EPYC).", "PBEsol+U DFPT permittivity and Born charges with their ground state (20 atoms, 108 k-points, further k-points of its own for the field's response, spin-polarised): 51 s on 16 vCPUs (AMD EPYC).", "phonopy, phonon spectrum and thermal properties from given force constants (10 atoms): 6 s on 4 vCPUs (AMD EPYC).", "phonopy, phonon spectrum and thermal properties from given force constants (10 atoms): 52 s on 1 vCPU (Intel Xeon).", "phonopy, phonon density of states from given force constants (10 atoms): 23 s on 1 vCPU (Intel Xeon).", "phonopy, phonon dispersion from given force constants (10 atoms): 1 s on 1 vCPU (Intel Xeon).", "Together these used 60 vCPU-hours."]}}